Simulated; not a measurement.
{"formula": "YTe3", "space_group": "Cmcm", "property": "relaxed structure and ground state", "method": {"name": "vdW-DF3-opt2", "program": "VASP 6.6.1", "in_general": "The crystal is relaxed with density functional theory in VASP, a plane-wave PAW code, using vdW-DF3-opt2, a nonlocal van der Waals functional, with spin. DFT starts from a learned potential's guess (PET-MAD or PET-OMat) where that lies near the starting structure, and from the starting structure too where the guess goes far. A few collinear magnetic orders are tried wherever a moment survives, and the relaxation keeps the starting symmetry unless such an order lowers it. All this is at 0 K, for perfectly ordered crystals, without zero-point energy, spin–orbit coupling or a Hubbard U. VASP gives the energies, forces and stresses, and our own optimiser moves the atoms and the cell, with the stress corrected for the finite cutoff."}, "values": {"volume_Å3_per_atom": 29.76, "density_g_per_cm3": 6.58, "formation_energy_eV_per_atom": -0.958, "band_gap_eV": 0.0, "magnetic_order": "none"}, "structure": {"cell": {"a": 4.315, "b": 25.532, "c": 4.323}, "sites": [["Y", "4c", 0, 0.1697, 0.25], ["Te", "4c", 0, 0.2941, 0.25], ["Te", "4c", 0, 0.5719, 0.25], ["Te", "4c", 0, 0.9281, 0.25]], "relaxed_in": "vdW-DF3-opt2", "starting_structure": "a calculated one from the Materials Project", "before_relaxation": {"space_group": "Cmcm", "cell": {"a": 4.337, "b": 26.363, "c": 4.338}, "sites": [["Y", "4c", 0, 0.1716, 0.25], ["Te", "4c", 0, 0.2932, 0.25], ["Te", "4c", 0, 0.5756, 0.25], ["Te", "4c", 0, 0.9244, 0.25]]}}, "notes_on_the_results": {"notes": ["Relaxed YTe₃: space group Cmcm, 8 atoms in the primitive cell, 29.76 Å³ per atom, 6.58 g/cm³", "Neighbours: Y has 9 Te (1 at 3.18, 4 at 3.19 and 4 at 3.30 Å). Te1 has 5 Y (1 at 3.18 and 4 at 3.19 Å). Te2 has 4 Te at 3.05 Å and 2 Y at 3.30 Å. Te3 has 4 Te at 3.05 Å and 2 Y at 3.30 Å.", "The strongest bonds, judged by their lengths, form layers, and the shortest contact between those is Te–Te at 4.26 Å.", "Formation energy: −0.958 eV per atom, from hcp Y (space group P6_3/mmc) and trigonal Te (space group P3_121).", "Magnetism: no moments. No lower state came from starting with parallel spins.", "Band gap (vdW-DF3-opt2): none, so it is a metal. The density of states at the Fermi level, averaged over about 0.1 eV, is 0.23 per eV per atom."]}, "run_times": {"this_calculation": ["VASP, vdW-DF3-opt2 single point, 3 runs (8 atoms, light settings): from 44 s (96 k-points) to 1.9 min (96 k-points, spin-polarised) on 16 vCPUs (AMD EPYC), summing to 3.9 min.", "The learned potential PET-OMat, finite-difference Hessian to precondition DFT's relaxation, 2 runs (8 atoms): 8 to 10 s each on 4 vCPUs (AMD EPYC).", "VASP, vdW-DF3-opt2 relaxation, 2 runs (8 atoms): 9.6 min (196 k-points, 8 steps) and 13 min (96 k-points, 9 steps) on 16 vCPUs.", "VASP, vdW-DF3-opt2 single point with band energies (8 atoms, 196 k-points, bands at 123 k-points): 2.8 min on 16 vCPUs (AMD EPYC).", "Together these used 7.7 vCPU-hours."]}}